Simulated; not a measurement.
{"film": "amorphous In–Ga–Zn oxide (In:Ga:Zn = 3:1:1)", "defect": "one H in an oxygen vacancy", "method": "Plane-wave PAW DFT in VASP 6.6.1, with the potentials In_d, Ga_d_GW, Zn, O and H, at 450 eV, in a periodic amorphous cell of about 72 metal atoms, made self-consistent at the one k-point (¼, ¼, ¼). Each run begins with a rough one in PBEsol, which in a charged cell gives a BRMIX warning, as it starts from neutral atoms. Every run is a single point at a structure that r²SCAN relaxed in our DFT code, in a cell that a learned potential had quenched. A defect's structure is a minimum from a search about one site. It needn't be the lowest there, nor its charge the stable one. The cell has one defect for about 100 O, and a uniform background cancels any charge. Its O are matched to the perfect film's by the least movement, which also names any vacant site, and a distance from the defect is from the nearest of that site and its H. r²SCAN and LAK are meta-GGAs, and HSE06 is a screened hybrid. A hyperfine coupling, as ESR or ENDOR sees it, is between the cell's one unpaired electron and a nucleus, with the atoms at rest, scalar relativity and no spin–orbit coupling. It has an isotropic (Fermi contact) part and a dipolar one, and its principal values include both. The core's polarisation is included for O, and left out for the metals. The nuclear g-factors are 5.586 for ¹H, −0.758 for ¹⁷O, 1.231 for ¹¹⁵In, 1.344 for ⁶⁹Ga and 0.350 for ⁶⁷Zn, from PySCF's table. An atom's spin is that within its own sphere, so the atoms' spins add up to less than one, and H's small sphere holds only about 37% of a neutral H atom's. The spread is the share of the atoms over which the spin lies, by the participation ratio of their spins' sizes. The pattern's standard deviation is that in field of all the ESR lines together, resolved splittings included, from the couplings of all the cell's In, Ga and H, taken as those isotopes, over all directions, at a g of 2 and in a much greater field. It isn't one line's width, and where one nucleus gives most of it, ESR may see separate lines. In, Ga and Zn count as bonded to O within 2.65, 2.35 and 2.5 Å, and to H within 2.45, 2.2 and 2.25, and H to O within 1.3.", "film's_making": "The film is modelled by 8 cubic, periodic and stoichiometric cells of 168 atoms, with no surface and no hydrogen of their own. A learned potential cooled each from a melt, at 10 K/ps from 1,900 to 700 K, at no pressure. r²SCAN relaxed the cells to zero pressure, though a cube keeps a shear stress of about 1 GPa, and aged them: it put a vacancy (neutral, and +2) or a proton at each O, or a hydride beside each metal atom, relaxed, undid that and relaxed again, and kept any form that was over 0.04 eV lower with no O–O or metal–metal bond. A wider search can still find lower ones. A sputtered or ALD film isn't made so, and its structure may differ.", "known_errors": "Such a form is almost never the stable one, and many sites have none. Of about 2,100, 99% lay over the mean of the two neighbouring charges in HSE06, and a neutral H atom by 1.7 to 3.2 eV. In eight small radicals in r²SCAN, each element's largest principal values were on average within 3% of those of PySCF with all electrons. In another, whose spin lies in a p orbital of O, r²SCAN's isotropic part there was 50% too large, and HSE06's 4%. At a Zn with spin in its d shell, the core's term that is left out can exceed the isotropic coupling. In six defects' cells in r²SCAN, four k-points moved the largest isotropic coupling by at most 3%, though in three the gap closed, so a larger cell, which wasn't tried, might not hold the electron so. LAK's and HSE06's values are at r²SCAN's structure, and would differ at their own. No second code has repeated a film.", "lab_check": "Against the largest principal values at ten nuclei, of interstitial Zn in ZnSe, H in CaF₂, muonium in MgO and the radicals ZnH, GaO and InO, HSE06's median miss was 5%, with eight within 30%, which passes our bars of 15% and three quarters. r²SCAN's was 5%, and LAK's 6%. But the only Ga and In among them, in GaO and InO, were 46 and 68% too small in HSE06, 30 and 44% in r²SCAN, and 10 and 12% in LAK. We found no measured coupling of a vacancy, or in a film.", "series": "Hyperfine couplings: single H atoms in oxygen vacancies in amorphous In–Ga–Zn oxide (In:Ga:Zn = 3:1:1)", "cell": {"name": "cell 6, site 71", "atoms_with_no_defect": "In42 Ga14 Zn14 O98", "side_Å": 13.04, "film's_density_g/cm³": 6.27}, "charge": "0", "hydrogen_is": "H on metal", "metals_about_the_vacant_site_in_the_perfect_film": "In2GaZn", "atoms_within_4_Å_of_the_defect_or_described_below,_by_their_numbers_in_this_cell,_xyz_in_Å": "the vacant site: -0.23 -2.96 -0.50; H 167: 0.00 0.00 0.00; Ga 42: -0.96 0.07 -1.25; In 28: -1.72 -4.01 -1.35; In 27: -1.07 -1.70 0.96; O 120: 2.13 -0.73 -0.41; O 139: 0.84 -2.55 1.52; O 155: -0.42 -5.36 -0.17; O 140: 1.70 1.11 1.40; Zn 69: -0.10 1.39 2.04; In 6: 1.38 -4.52 0.59; Zn 63: 1.81 -2.03 -1.74; O 133: -0.79 -0.28 2.46; O 112: -2.46 -0.71 -0.48; O 72: -0.17 -0.69 -2.69; O 100: -1.48 1.72 -1.87; O 144: 2.66 -3.56 -0.76; O 74: -0.80 2.79 0.88; In 0: 2.74 1.28 -0.39; In 23: 2.51 -0.90 1.68; O 124: 0.93 -3.15 -3.46; O 110: 1.57 2.17 -1.87; O 129: -2.36 -2.92 -3.04; O 131: -1.02 -5.48 -2.76; In 24: -0.31 3.27 -1.16; Zn 61: -0.75 -2.13 -3.88; O 161: -2.66 -2.22 2.21; O 77: -3.33 -5.05 -0.51; In 21: 1.17 0.76 -3.55; O 89: 1.06 -5.22 2.48; Ga 45: -3.86 0.54 -0.74; In 39: 1.25 -3.39 3.47", "about_this_form": ["This form is a separate and much higher structure, and not the next lower charge's form with one electron fewer."], "electrons": "one more than O²⁻, OH⁻, H⁻ and H₂ need", "spin's_spread": {"r²SCAN": 0.055, "LAK": 0.053, "HSE06": 0.047}, "atom_with_the_most_spin_in_its_sphere": {"r²SCAN": "In 28", "LAK": "In 28", "HSE06": "In 28"}, "nuclei,_which_are_any_H_and_the_atoms_with_the_most_spin_or_contact_density": [{"nucleus": "¹H of atom 167", "neighbours_(and_how_many_O_each_metal_has)": "Ga at 1.58 Å (3 O), In at 2.23 Å (4 O); nearest O at 2.29 and 2.47 Å", "spin_in_s,_p_and_d": {"r²SCAN": "0.013 0.000 0.000", "LAK": "0.012 0.000 0.000", "HSE06": "0.011 0.000 0.000"}, "isotropic_coupling_MHz": {"r²SCAN": 51.4, "LAK": 45.3, "HSE06": 42.5}, "principal_values_MHz": {"r²SCAN": [49.6, 51.3, 53.3], "LAK": [43.6, 45.2, 47.2], "HSE06": [40.6, 42.3, 44.8]}}, {"nucleus": "¹¹⁵In of atom 28", "neighbours": "O at 2.09, 2.11, 2.15 and 2.21 Å; nearest metal In at 3.15 Å", "from_the_defect_Å": 2.01, "in_the_perfect_film": "O at 2.06, 2.09, 2.11, 2.13 and 2.29 Å; nearest metal In at 3.13 Å", "moved_from_there_Å": 0.11, "spin_in_s,_p_and_d": {"r²SCAN": "0.079 0.063 0.009", "LAK": "0.085 0.070 0.007", "HSE06": "0.090 0.063 0.010"}, "isotropic_coupling_MHz": {"r²SCAN": 2420, "LAK": 2417, "HSE06": 2507}, "principal_values_MHz": {"r²SCAN": [2350, 2354, 2557], "LAK": [2341, 2345, 2566], "HSE06": [2433, 2436, 2652]}}, {"nucleus": "¹¹⁵In of atom 27", "neighbours": "O at 2.09, 2.09, 2.16 and 2.24 Å; H at 2.23 Å; nearest metal Ga at 2.83 Å", "from_the_defect_Å": 2.1, "in_the_perfect_film": "O at 2.07, 2.13, 2.14, 2.17, 2.30 and 2.34 Å; nearest metal Ga at 2.86 Å", "moved_from_there_Å": 0.46, "spin_in_s,_p_and_d": {"r²SCAN": "0.044 0.036 0.009", "LAK": "0.045 0.038 0.008", "HSE06": "0.051 0.037 0.010"}, "isotropic_coupling_MHz": {"r²SCAN": 1328, "LAK": 1259, "HSE06": 1404}, "principal_values_MHz": {"r²SCAN": [1283, 1286, 1415], "LAK": [1211, 1213, 1354], "HSE06": [1356, 1358, 1497]}}, {"nucleus": "¹⁷O of atom 155", "neighbours_(and_how_many_O_each_metal_has)": "In at 2.12 Å (5 O), In at 2.21 Å (4 O), In at 2.23 Å (6 O), In at 2.24 Å (6 O)", "from_the_defect_Å": 2.43, "in_the_perfect_film": "In at 2.13 Å (6 O), In at 2.15 Å (6 O), In at 2.17 Å (6 O), In at 2.29 Å (5 O)", "moved_from_there_Å": 0.28, "spin_in_s,_p_and_d": {"r²SCAN": "0.007 0.068 0.000", "LAK": "0.007 0.072 0.000", "HSE06": "0.007 0.067 0.000"}, "isotropic_coupling_MHz": {"r²SCAN": -59.8, "LAK": -62.3, "HSE06": -61.3}, "principal_values_MHz": {"r²SCAN": [-46.6, -46.8, -86.1], "LAK": [-49.4, -49.6, -87.9], "HSE06": [-48.0, -48.1, -87.8]}}, {"nucleus": "¹⁷O of atom 112", "from_the_defect_Å": 2.6, "moved_from_there_Å": 0.19, "spin_in_s,_p_and_d": {"r²SCAN": "0.006 0.044 0.000", "LAK": "0.006 0.047 0.000", "HSE06": "0.006 0.042 0.000"}, "isotropic_coupling_MHz": {"r²SCAN": -50.8, "LAK": -54.5, "HSE06": -51.8}, "principal_values_MHz": {"r²SCAN": [-41.7, -42.4, -68.2], "LAK": [-45.8, -46.3, -71.5], "HSE06": [-42.9, -43.6, -68.9]}}, {"nucleus": "⁶⁹Ga of atom 45", "from_the_defect_Å": 3.97, "moved_from_there_Å": 0.12, "spin_in_s,_p_and_d": {"r²SCAN": "0.003 0.004 0.002", "LAK": "0.003 0.004 0.002", "HSE06": "0.003 0.004 0.001"}, "isotropic_coupling_MHz": {"r²SCAN": 47.5, "LAK": 45.6, "HSE06": 45.2}, "principal_values_MHz": {"r²SCAN": [44.1, 44.4, 54.0], "LAK": [41.9, 42.1, 52.7], "HSE06": [41.8, 42.0, 51.7]}}, {"nucleus": "¹¹⁵In of atom 39", "neighbours": "O at 2.09, 2.09, 2.10, 2.16 and 2.21 Å; nearest metal Zn at 3.09 Å", "from_the_defect_Å": 4.26, "in_the_perfect_film": "O at 2.07, 2.09, 2.10, 2.12 and 2.20 Å; nearest metal Zn at 3.06 Å", "moved_from_there_Å": 0.13, "spin_in_s,_p_and_d": {"r²SCAN": "0.001 0.001 0.001", "LAK": "0.001 0.001 0.000", "HSE06": "0.001 0.001 0.001"}, "isotropic_coupling_MHz": {"r²SCAN": 42.5, "LAK": 33.8, "HSE06": 39.3}, "principal_values_MHz": {"r²SCAN": [40.9, 41.2, 45.4], "LAK": [32.1, 32.5, 36.8], "HSE06": [37.6, 37.9, 42.4]}}], "ESR_pattern's_standard_deviation_mT": {"whole": {"r²SCAN": 283.6, "LAK": 280.1, "HSE06": 295.2}, "without_the_nucleus_that_adds_most": {"r²SCAN": 136.6, "LAK": 129.6, "HSE06": 144.4}}, "run_times": ["r²SCAN single point with spin, and hyperfine couplings, in VASP (168 atoms): 2,575 s on 16 vCPUs (Intel Xeon).", "LAK single point with spin, and hyperfine couplings, in VASP (168 atoms): 1,654 s on 16 vCPUs (AMD EPYC).", "HSE06 single point with spin, and hyperfine couplings, in VASP (168 atoms): 3,631 s on 32 vCPUs (Intel Xeon)."]}